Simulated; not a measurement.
{"formula": "Y3CuO6", "space_group": "P-1", "property": "band gap under pressure", "method": {"name": "r²SCAN, from cells of slightly less and more volume with the shape and atoms relaxed, at 0 K", "program": "dft", "known_error": "In our tests of r²SCAN on nine mostly stiff crystals without moments, the gap's dE/d ln V was on average 1.0 eV from the measured one and its dE/dP 7 meV per GPa, though a soft crystal's error per GPa can be many times that."}, "notes": ["The remaining notes are on the crystal's structure and ground state.", "In our tests on oxides and fluorides of Cu or Ag that is beyond divalent, the gap in r²SCAN was typically 45 to 65% narrower than HSE06's, which may itself be too wide."], "caution": "Some of these results are doubtful; see the notes after them.", "values": {"gap_slope_with_pressure_meV_per_GPa": 17.3, "gap_slope_with_log_volume_eV": -2.54, "least_direct_gap_slope_with_log_volume_eV": null, "hydrostatic_bulk_modulus_GPa": 147}, "structure": {"cell": {"a": 3.579, "b": 5.394, "c": 6.826, "alpha": 91.11, "beta": 102.29, "gamma": 91.53}, "sites": [["Y", "1a", 0, 0, 0], ["Y", "2i", 0.3908, 0.468, 0.73], ["Cu", "1b", 0, 0, 0.5], ["O", "2i", 0.1236, 0.8049, 0.302], ["O", "2i", 0.1499, 0.2904, 0.388], ["O", "2i", 0.4798, 0.7428, 0.9788]], "relaxed_in": "r²SCAN", "starting_structure": "a calculated one from the Open Quantum Materials Database"}, "ground_state": {"method": "r²SCAN", "program": "dft", "energy_above_hull_meV_per_atom": 20, "band_gap_eV": 1.13, "magnetic_order": "none"}, "notes_on_the_results": {"notes": ["With 2% less and more volume (steps of 0.02 in ln V), and the shape and atoms relaxed, the pressure changes by +3.05 and −2.84 GPa, which is a bulk modulus of 147 GPa. Each 1% of volume changes a by 0.26%, b by 0.24% and c by 0.45%, and the angles too.", "The r²SCAN gap changes by +51 meV when squeezed and by −50 meV when stretched, so dE/d ln V is −2.54 eV and dE/dP is 17.3 meV per GPa.", "The least direct gap changes by +42 meV when squeezed and by −51 meV when stretched. Those make no single slope. The squeezed side alone gives a dE/d ln V of −2.11 eV and the stretched side −2.53, and neither counts as a result."]}, "run_times": {"this_property": ["r²SCAN relaxation in a fixed cell, 11 runs (10 atoms, 330 k-points): from 8 s (1 step) to 21 s (4 steps) on 16 vCPUs (AMD EPYC), summing to 2.7 min.", "r²SCAN single point with band energies, 3 runs (10 atoms, 84 k-points, bands at 107 k-points): 11 to 21 s each on 4 vCPUs (AMD EPYC), summing to 53 s.", "Together these used 46 vCPU-minutes."]}}